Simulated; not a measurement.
{"formula": "Ti3RhZn2", "space_group": "P4mm", "property": "Bader charges", "method": {"name": "r²SCAN, with Bader's analysis of an all-electron density by linearised augmented plane waves (LAPW), on the structure that was relaxed by PAW", "program": "The DFT code, after a first analysis in the DFT code", "known_error": "LAPW is used since a first analysis by PAW showed a very flat density between the atoms. There a small change of the density can create, remove or multiply the electrons outside the atoms, and the DFT code warns that even a small error or strain can change an atom's charge by over 1 e. We give no figure for LAPW's own error, and these values are for one functional, one volume and one k-mesh, and for its default basis. A larger basis can still change or remove a faint maximum."}, "notes": ["Sites are numbered by element in the order of the structure's list, and are given only where an element's atoms differ by 0.05 e or more.", "A Bader charge is not an oxidation state: in a salt it's usually smaller, and in an alloy it also counts how the atoms share the space.", "Our own script averages the atoms' charges, and gives any maximum of the density on a bond between two like atoms of a non-metal or metalloid to those atoms.", "Electrons between the atoms, as in an electride, count as an atom's unless the density has a maximum there."], "caution": "The crystal's structure or ground state is in some doubt; see the notes after the results.", "structure": {"cell": {"a": 3.14, "c": 9.252}, "sites": [["Ti", "1a", 0, 0, 0], ["Ti", "1a", 0, 0, 0.3436], ["Ti", "1b", 0.5, 0.5, 0.5263], ["Rh", "1b", 0.5, 0.5, 0.8552], ["Zn", "1a", 0, 0, 0.6963], ["Zn", "1b", 0.5, 0.5, 0.1722]], "relaxed_in": "r²SCAN", "starting_structure": "a calculated one from the Open Quantum Materials Database"}, "values": {"mean_charges_e": {"Ti": 0.94, "Rh": -1.19, "Zn": -0.72}, "charges_of_unlike_sites_e": {"Ti1": 1.38, "Ti2": 0.84, "Ti3": 0.6, "Zn1": -0.37, "Zn2": -1.06}, "mean_basin_volumes_Å3": {"Ti": 12.4, "Rh": 19.2, "Zn": 16.9}, "electrons_outside_the_atoms_per_formula_unit": 0.2}, "ground_state": {"method": "r²SCAN", "program": "dft", "energy_above_hull_meV_per_atom": 68, "magnetic_order": "antiferromagnetic", "kind_of_order_is_decided_in_this_method": false}, "notes_on_the_results": {"notes": ["The density has maxima away from the nuclei, whose 0.20 electrons per formula unit belong to no atom.", "Those maxima are faint: on the way to a nearby nucleus the density falls by at most 0.11%. The charges of a formula unit's atoms add up to the electrons outside the atoms, and so depend on them too.", "No other run in this record confirms LAPW's figures.", "The LAPW run was spin-polarised, and its cell of 12 atoms ended with an absolute magnetisation of 1.62 μB, for the first analysis's 1.49.", "The remaining notes are on the crystal's structure and ground state.", "The magnetic order is undecided, since the lowest states are too close to rank with confidence. Only some starts reach its moments, and DFT often gives such a metal moments that the real one lacks, so this one's may not be real."]}, "run_times": {"this_property": ["r²SCAN single point with Bader charges (12 atoms, 486 k-points, spin-polarised): 56 s on 16 vCPUs (AMD EPYC).", "r²SCAN all-electron LAPW single point with Bader charges (12 atoms, 486 k-points, spin-polarised): 23 min on 4 vCPUs (Intel Xeon).", "Together these used 1.8 vCPU-hours."]}}